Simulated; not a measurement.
{"formula": "LiVO2", "space_group": "C2/m", "property": "electronic permittivity and Born charges", "method": {"name": "HSE06 perturbation theory, with the ions held, on the structure from r²SCAN+U (U = 1 eV on V), in its magnetic order", "program": "dft", "known_error": "In our tests of HSE06 on 15 magnetic insulators, beside four in which it gave no value or didn't finish, the electronic permittivity was typically 6% from the measured one, and no crystal's mean error was much over 10%, except in two compounds of Eu, whose values were 20 and 51% too high."}, "notes": ["The indices and the reflectance, at normal incidence, hold well below the gap and above the vibrations, and the polarisability is by Clausius and Mossotti's relation. A single permittivity is a mean over directions, and the single index and the reflectance follow from the mean electronic permittivity. The principal indices are listed lowest first, and the birefringence is their spread.", "Tensors have x along a and y in the plane of a and b, and a Born tensor is that of the atom at its site's listed position, with a row for each direction of the field.", "The structure's stability wasn't tested in HSE06.", "The remaining notes are on the crystal's structure and ground state.", "In our tests on oxides, the gap in r²SCAN with a U missed measured ones by 0.5 eV on average, and was about as often too wide as too narrow.", "r²SCAN+U can choose the wrong magnetic order, or give one to a crystal that really has none.", "With a U, an order of the d orbitals can distort a crystal far more than it really does."], "caution": "Some of these results are doubtful; see the notes after them.", "values": {"electronic_permittivity": 4.41, "refractive_index": 2.1, "principal_refractive_indices": [1.823, 2.155, 2.294], "birefringence": 0.471, "reflectance_below_the_gap": 0.126, "electronic_polarisability_Å3_per_formula_unit": 4.54, "electronic_permittivity_tensor": [[4.64, 0, 0.08], [0, 5.26, 0], [0.08, 0, 3.33]], "born_charges_e": [{"site": "Li", "mean": 1.24, "tensor": [[1.08, 0, 0.03], [0, 1.07, 0], [0, 0, 1.58]]}, {"site": "V", "mean": 3.04, "tensor": [[3.28, 0, 0.14], [0, 3.94, 0], [0.14, 0, 1.89]]}, {"site": "O", "mean": -2.14, "tensor": [[-2.18, 0, -0.08], [0, -2.51, 0], [-0.07, 0, -1.73]]}]}, "structure": {"cell": {"a": 5.087, "b": 2.905, "c": 5.153, "beta": 110.09}, "sites": [["Li", "2a", 0, 0, 0], ["V", "2d", 0, 0.5, 0.5], ["O", "4i", 0.2402, 0, 0.7315]], "relaxed_in": "r²SCAN+U (U = 1 eV on V)", "starting_structure": "a calculated one from the Materials Project"}, "ground_state": {"method": "r²SCAN+U", "program": "dft", "energy_above_hull_meV_per_atom": 0, "magnetic_order": "antiferromagnetic", "kind_of_order_is_decided_in_this_method": false}, "notes_on_the_results": {"notes": ["Where the gap without exact exchange is narrow or closed, as it is here, HSE06's electronic permittivity can be far off.", "The remaining notes are on the crystal's structure and ground state.", "The crystal's relaxation began in space group R-3m with 4 atoms in the primitive cell, and didn't keep that symmetry.", "The magnetic order is undecided, since the states that were compared may fill their orbitals differently."]}, "run_times": {"this_property": ["HSE06 single point (8 atoms, 120 k-points, spin-polarised): 88 s on 16 vCPUs (AMD EPYC).", "HSE06 DFPT permittivity and Born charges with their ground state (8 atoms, 120 k-points, further k-points of its own for the field's response, spin-polarised): 84 s on 16 vCPUs (AMD EPYC).", "Together these used 46 vCPU-minutes."]}}